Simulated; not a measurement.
{"formula": "YCu", "space_group": "Cmcm", "property": "Bader charges", "method": {"name": "r²SCAN, with Bader's analysis of the density", "program": "our DFT code", "known_error": "In our tests on over 100 crystals, our DFT code's and VASP's mean charges of an element differed by 0.01 e in the median, and by about 0.3 e at most, in perchlorates, where our DFT code's match a calculation with all the electrons."}, "notes": ["A Bader charge is not an oxidation state: in a salt it's usually smaller, and in an alloy it also counts how the atoms share the space.", "Our own script averages the atoms' charges, and gives any maximum of the density on a bond between two like atoms of a non-metal or metalloid to those atoms.", "Electrons between the atoms, as in an electride, count as an atom's unless the density has a maximum there."], "caution": "The crystal's structure or ground state is in some doubt; see the notes after the results.", "structure": {"cell": {"a": 3.755, "b": 10.236, "c": 4.483}, "sites": [["Y", "4c", 0, 0.1392, 0.25], ["Cu", "4c", 0, 0.4299, 0.25]], "relaxed_in": "r²SCAN", "starting_structure": "a calculated one from the Alexandria database"}, "values": {"mean_charges_e": {"Y": 1.49, "Cu": -1.49}, "mean_basin_volumes_Å3": {"Y": 17.8, "Cu": 25.3}}, "ground_state": {"method": "r²SCAN", "program": "our DFT code", "energy_above_hull_meV_per_atom": 11, "magnetic_order": "none"}, "notes_on_the_results": {"notes": ["The remaining notes are on the crystal's structure and ground state.", "The crystal lies 11 meV per atom above another structure of this formula, one from the Materials Project in space group Pnma."]}, "run_times": {"this_property": ["Our DFT code, r²SCAN single point with Bader charges (4 atoms, 2,700 k-points): 33 s on 4 vCPUs (Intel Xeon)."]}}